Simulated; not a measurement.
{"step": "Al(C2H5)2* + Ta(CH3)3Cl2* → Al(C2H5)2Cl* + Ta(CH3)3Cl*", "face": "Al₃Ta(110)", "about": "Part of a network of reactions for the thermal atomic layer deposition of Al3Ta on itself. The slab was cut from the crystal at rev-vdW-DF2's lattice (a = 3.846, c = 8.550 Å), and is 8.1 Å thick, with its lowest 57% of atoms held and Al outermost. In rev-vdW-DF2 it had the lowest surface energy of 23 endings of 9 low-index faces that aren't polar, each in its smallest cell, at chemical potentials midway between those of the film's equilibria with its two neighbouring solids. In rev-vdW-DF2's tests of this slab with Cl, CO and an adatom, a finer k-mesh than the energies' moved an energy of adsorption by up to 0.01 eV (0.7%), a wider cell (where the site was the same) by 0.01 eV (0.6%), and more held layers by 0.04 eV (2.3%), where the percentages are of those energies' mean size.", "method": "Plane-wave PAW DFT in our DFT code. rev-vdW-DF2 made the structures and vibrations, from starts that learned potentials proposed, and r²SCAN+rVV10, optB88-vdW and RPBE are single points on those structures. optB88-vdW is close kin to rev-vdW-DF2, so their agreement shows little, and RPBE has no dispersion, so it binds large fragments too weakly. A star marks what is adsorbed. Each fragment is alone in its cell on a clean face, where a film that grows is crowded and rough. Energies are electronic, with no zero-point energy unless they say so. The slab is Al88Ta24, with its lowest 64 atoms held, in a cell of 1.86 nm² by 27.5 Å, with a dipole correction. Its k-mesh is 2×2 shifted for structures and 3×3 shifted for energies, which are extrapolated from a Gaussian smearing of 0.2 eV. Each energy had a search for lower electronic states. rev-vdW-DF2's also tested for a magnet, and the other methods have spin only where it found one. Wavenumbers are with the slab held still, so by the reduced mass the stretch of a bond to one of its atoms is too low, by up to about half where that atom is much the lighter. Reactants and products are each at their lowest found, and apart, from runs that aren't among those timed here. For a metal complex that any cycle doses, a whole silane, H2, O2, O3 and N2O, that is only among the forms in which it lands from the gas. Atoms count as bonded within 1.22 times the sum of their covalent radii plus 0.1 Å, and hollows of different stacking aren't told apart.", "search": "The learned potential PET-MAD began 18 scans and 40 guesses with the bonds half made, and refined the lowest, which it also tried at 24 other places. Another learned potential climbed from 32 copies of the lowest tops. DFT tried 3 of the lowest paths, and a lower one may exist. Moves between sites and conformers are taken to be faster than the step. One calculator jumped between all these structures, which is the likely cause of any warning on its trajectory's energy.", "known_errors": ["Against 15 barriers of small molecules on Ru, Rh, Ir and NiAl, derived from measurements (three are those of functionals that match molecular beams, one of them RPBE), the mean absolute error was 0.41 eV (46% of the mean size) in rev-vdW-DF2, 0.50 (55%) in r²SCAN+rVV10, 0.35 (39%) in optB88-vdW and 0.16 (18%) in RPBE. On average rev-vdW-DF2 put the 7 from the gas 0.56 eV (77%) too low, the 5 splittings on the surface 0.29 eV (31%) too low and the 3 recombinations 0.28 eV (22%) too high. In rev-vdW-DF2, 29 differences between them of over 0.2 eV (0.87 on average) were 58% off, and 86% had the right sign. So rev-vdW-DF2 missed our pass mark (0.2 eV and 25%, with differences under 50% off and 85% right in sign). RPBE met it. Trends between faces are barely tested. No measured case had a halogen, a precursor or a large ligand, or was on Mo or a silicide.", "In all 26 whole reactions that were checked against tabulated enthalpies (of metal halides, carbonyls and RuO₄), all four methods put the way from the gaseous precursor to the film too far uphill, by a mean 1.6 to 1.9 eV a molecule (47% to 57% of the mean size). Their spread doesn't show this error, and how it's shared among the steps is unknown.", "A random 162 steps were searched again on PET-MAD alone, about three times as hard and from another seed. In rev-vdW-DF2 its top was over 0.1 eV lower (about 14% of a typical barrier) in 24, and that much higher in 11. Only 10 of the lower ones were converged saddles that lead to the products, and those were at most 0.5 eV lower.", "As a test of the program alone, VASP made r²SCAN+rVV10 single points on the same structures for 1099 steps of smaller fragments without spin. Its barriers differed from our DFT code's by a mean 0.004 eV (0.6% of their mean size), and by at most 0.03."], "outcome": "The top is a saddle that was converged on DFT's forces, with a negative curvature along its mode. DFT relaxations from its two sides gave the structures before and after it. Those could stop at 0.05 eV/Å, so either may be a shelf and no true minimum.", "top_above_the_reactants_eV": {"rev-vdW-DF2": -0.78, "r²SCAN+rVV10": -0.86, "optB88-vdW": -0.66, "RPBE": 0.16, "range": "1.02 eV, 166% of their mean size (0.20 eV without RPBE)"}, "reaction_energy_eV": {"rev-vdW-DF2": -2.28, "r²SCAN+rVV10": -2.41, "optB88-vdW": -2.1, "RPBE": -1.28, "range": "1.13 eV, 56% of their mean size (0.31 eV without RPBE)", "signs": "agree"}, "rates": {"about": "By transition-state theory, at kT/h over the highest in free energy of the top and the two sides, with no tunnelling, diffusion or count of equivalent paths. Where two fragments meet, a constant is per site, and is to be multiplied by both coverages. The adsorbate's atoms vibrate harmonically on a rigid slab, with imaginary modes and those under 50 cm⁻¹ raised to that, which understates the entropy of what is loosely bound.", "°C": [200, 300, 400], "forward": {"rev-vdW-DF2_zero_point_change_to_the_top_eV": 0.05, "rev-vdW-DF2_prefactor_over_the_top_at_300_°C_per_s": "2.6e+09", "log10_rate_constant_per_s": {"rev-vdW-DF2": [13.0, 13.1, 13.1], "r²SCAN+rVV10": [13.0, 13.1, 13.1], "optB88-vdW": [13.0, 13.1, 13.1], "RPBE": [7.3, 7.6, 7.8], "range": [5.7, 5.5, 5.3], "range_without_RPBE": [0.0, 0.0, 0.0]}}, "backward": {"rev-vdW-DF2_zero_point_change_to_the_top_eV": 0.02, "rev-vdW-DF2_prefactor_over_the_top_at_300_°C_per_s": "1.0e+13", "log10_rate_constant_per_s": {"rev-vdW-DF2": [-7.5, -3.1, 0.0], "r²SCAN+rVV10": [-8.8, -4.2, -1.0], "optB88-vdW": [-5.5, -1.5, 1.4], "RPBE": [-2.5, 0.2, 2.1], "range": [6.3, 4.4, 3.1], "range_without_RPBE": [3.3, 2.7, 2.4]}}}, "in_rev-vdW-DF2": {"apart": {"Al(C2H5)2*": "Al to 4 Al and 1 Ta", "Ta(CH3)3Cl2*": "Cl to 1 Al", "Al(C2H5)2Cl*": "Al to 3 Al and 1 Ta; C to 1 Al; Cl to 1 Al", "Ta(CH3)3Cl*": "Ta to 4 Al and 1 Ta; C to 1 Al (×3); Cl to 1 Al"}, "along_the_path": {"before": {"eV_against_the_top_on_the_structures_mesh": -0.02, "parting_Ta16–Cl29_Å": 2.73, "forming_Al1–Cl29_Å": 3.95, "bonded": "Al to 3 Al and 1 Ta; C to 1 Al (×2); Ta to 4 Al and 1 Ta; Cl to 1 Al (×2)"}, "top": {"eV_against_the_top_on_the_structures_mesh": 0.0, "parting_Ta16–Cl29_Å": 3.0, "forming_Al1–Cl29_Å": 3.74, "bonded": "Al to 3 Al and 1 Ta; C to 1 Al (×2); Ta to 4 Al and 1 Ta; Cl to 1 Al (×2)"}, "after": {"eV_against_the_top_on_the_structures_mesh": -1.06, "parting_Ta16–Cl29_Å": 5.12, "forming_Al1–Cl29_Å": 2.47, "bonded": "Al to 2 Al and 1 Ta; C to 1 Al (×4); Ta to 4 Al and 1 Ta; Cl to 1 Al (×2)"}}, "at_the_top": {"bonds_to_the_slab_Å": {"Al1–Al(s)": [2.62, 2.92, 3.09], "Al1–Ta(s)": [2.69], "C9–Al(s)": [2.21], "Ta16–Al(s)": [2.82, 2.84, 3.21, 3.32], "Ta16–Ta(s)": [3.0], "C21–Al(s)": [2.13], "Cl29–Al(s)": [2.3], "Cl30–Al(s)": [2.31]}, "own_bonds_Å": {"Al1–C2": 1.99, "C2–C5": 1.53, "Al1–C9": 2.22, "C9–C12": 1.54, "Ta16–C17": 2.25, "Ta16–C21": 2.42, "Ta16–C25": 2.22, "Ta16–Cl29": 3.0, "Ta16–Cl30": 2.59}, "bader_charge_e": -1.99, "bader_charges_e": {"Al1": 1.3, "C2": -0.66, "C5": 0.02, "C9": -0.85, "C12": 0.03, "Ta16": 1.46, "C17": -0.38, "C21": -0.73, "C25": -0.48, "Cl29": -0.81, "Cl30": -0.77}, "work_function_eV": {"clean": 4.01, "with_it": 4.07}, "d_band_centre_of_the_bonded_atoms_when_clean_eV": 0.47, "largest_move_of_a_slab_atom_Å": 0.19, "wavenumbers_cm-1": "68i 25 46 54 62 63 69 78 83 91 115 117 130 142 158 162 167 178 187 197 208 213 228 252 254 256 285 296 300 341 363 365 408 436 458 513 532 568 573 614 643 654 679 698 876 898 931 936 972 980 1157 1164 1171 1172 1197 1209 1219 1356 1359 1363 1368 1374 1379 1384 1390 1401 1413 1425 1431 1445 1449 2839 2862 2874 2885 2888 2902 2908 2909 2933 2937 2941 2957 2958 2965 2977 2988 2990 3009 3020", "structure_Å": "Al1 0.00 0.00 1.44; C2 1.00 0.41 3.11; H3 0.47 -0.02 3.98; H4 1.94 -0.18 3.02; C5 1.35 1.88 3.38; H6 0.45 2.50 3.53; H7 1.91 2.33 2.54; H8 1.98 2.00 4.27; C9 -1.89 -0.76 2.34; H10 -1.17 -1.36 2.94; H11 -2.69 -1.51 2.17; C12 -2.47 0.39 3.17; H13 -3.26 0.93 2.61; H14 -1.71 1.15 3.43; H15 -2.91 0.04 4.12; Ta16 4.93 -3.13 1.77; C17 4.28 -2.81 3.91; H18 5.18 -2.62 4.51; H19 3.79 -3.72 4.30; H20 3.59 -1.97 4.07; C21 5.21 -0.78 2.28; H22 5.76 0.10 1.89; H23 4.38 -0.38 2.88; H24 5.96 -1.22 2.97; C25 6.91 -3.78 2.52; H26 6.63 -4.15 3.53; H27 7.34 -4.65 2.00; H28 7.72 -3.04 2.67; Cl29 1.94 -3.12 2.11; Cl30 4.44 -5.59 2.42; Ta(s) 0.37 0.06 -1.22; Al(s) 0.10 -2.49 -0.08; Al(s) 0.63 2.65 -0.03; Al(s) -2.13 -0.81 0.14; Ta(s) 4.64 -3.30 -1.21; Al(s) 4.91 -0.81 0.17; Al(s) 4.42 -5.84 0.12; Al(s) 7.09 -2.47 0.05; Al(s) 2.26 -4.11 0.06"}}, "notes": ["Ta(CH3)3Cl2* is taken as it lands from the gas, with no full bond from its Ta to the slab. A form with one may be much lower, and may be the one in which it lands on another face.", "Whatever has over nine atoms other than H is in a wider cell than the rest. Each energy is taken against its own cell's clean slab.", "In rev-vdW-DF2, r²SCAN+rVV10, optB88-vdW the top lies below the reactants or the products, so the barrier is only the rise to the higher of those."], "notes_on_the_results": {"doubts": ["The minimum just before the top, with the reactants side by side, lies 0.80 eV below them apart, so the barrier from there is that much higher."]}, "run_times": ["a search for a fragment's poses with the learned potential PET-MAD (127 atoms): 2,308 s on 16 vCPUs (Intel Xeon).", "a search for a step's saddles with the learned potential PET-MAD (142 atoms): 2,553 s on 16 vCPUs (AMD EPYC).", "rev-vdW-DF2 search for a saddle and its ends in our DFT code, with the learned potential PET-MAD choosing the steps, 2 runs (142 atoms): 1,929 to 2,610 s each on 16 vCPUs (AMD EPYC, Intel Xeon).", "rev-vdW-DF2 relaxation of a slab in our DFT code (112 atoms): 74 s on 16 vCPUs (AMD EPYC).", "rev-vdW-DF2 single point on a slab in our DFT code, with a search for lower electronic states, 2 runs (112 atoms): 42 to 577 s each on 16 vCPUs (AMD EPYC).", "r²SCAN+rVV10 single point on a slab in our DFT code, with a search for lower electronic states, 2 runs (112 to 142 atoms): 257 to 277 s each on 16 vCPUs (AMD EPYC).", "optB88-vdW single point on a slab in our DFT code, with a search for lower electronic states, 2 runs (112 to 142 atoms): 103 to 568 s each on 16 vCPUs (AMD EPYC, Intel Xeon).", "RPBE single point on a slab in our DFT code, with a search for lower electronic states, 2 runs (112 to 142 atoms): 89 to 198 s each on 16 vCPUs (Intel Xeon).", "searches for saddles and their ends with a learned potential, and not DFT (142 atoms): 35 s on one shared H100.", "a run of our DFT code that needed more memory (142 atoms): 306 s on 16 vCPUs (AMD EPYC).", "rev-vdW-DF2 single point on a slab in our DFT code, with a search for lower electronic states (142 atoms): 330 s on 32 vCPUs (AMD EPYC).", "rev-vdW-DF2 force constants of an adsorbate by finite differences in our DFT code, 5 runs (142 atoms): 1,040 to 1,913 s each on 16 vCPUs (AMD EPYC, Intel Xeon)."]}